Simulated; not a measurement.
{"formula": "Cs2PbCd2Te4", "space_group": "C2/m", "property": "relaxed structure and formation energy", "method": {"name": "r²SCAN+rVV10", "program": "dft"}, "notes": ["A learned potential took the relaxation's first steps, and DFT finished it. No distortion of lower symmetry was looked for, except any that an order of spins or orbitals brings, so the crystal may be unstable against one.", "The values with spin–orbit coupling rest on a further run, with no atom moved. All the others leave it out. In our tests on four compounds of Pb, formation energies lay 0.12 eV per atom below measured enthalpies on average without the coupling, and 0.03 below with it.", "The hull is built from a list of measured and predicted phases of these elements, in the same method. Most of those were relaxed by a learned potential and then loosely by DFT, which in a few left the potential's cell as it was.", "Without spin–orbit coupling, which lowers free atoms of Tl, Pb, Bi and Po, the cohesive energy is too high.", "A label such as Te1 counts that element's sites, in the structure's order.", "The formation energy is relative to bcc Cs, fcc Pb, hcp Cd and trigonal Te.", "Our list of phases has no other structure of this formula, so none was compared.", "Without spin–orbit coupling, the gap in r²SCAN+rVV10 of a compound of Pb, Bi or Po can be far wider than the real one, as it is in PbTe and Bi₂Te₃.", "With spin–orbit coupling a gap in r²SCAN+rVV10 is usually too narrow, so it needn't be nearer the real one than the gap without."], "values": {"formation_energy_eV_per_atom": -0.848, "energy_above_hull_meV_per_atom": 0, "cohesive_energy_eV_per_atom": 2.77, "band_gap_eV": 1.49, "gap_is_direct": false, "least_direct_gap_eV": 1.75, "density_g_per_cm3": 5.83, "volume_Å3_per_atom": 38.24, "magnetic_order": "none", "formation_energy_with_spin_orbit_eV_per_atom": -0.821, "band_gap_with_spin_orbit_eV": 1.28, "least_direct_gap_with_spin_orbit_eV": 1.45, "dimensions_of_bonding": 3, "is_polar": false, "nearest_neighbours_Å": {"Cd–Te": 2.76, "Pb–Te": 3.27, "Cs–Te": 3.86}, "neighbours": {"Cs": "7 Te at 3.86 to 3.96 Å", "Pb": "6 Te (4 at 3.27 and 2 at 3.36 Å) [PbTe₆ octahedron]", "Cd": "4 Te (1 at 2.76, 2 at 2.89 and 1 at 2.96 Å) and 2 Cd at 3.58 Å [CdTe₄ tetrahedron, angles 105 to 113°]", "Te1": "3 Cd (2 at 2.89 and 1 at 2.96 Å), 1 Pb at 3.36 Å and 3 Cs (2 at 3.92 and 1 at 3.96 Å)", "Te2": "1 Cd at 2.76 Å, 2 Pb at 3.27 Å and 4 Cs (2 at 3.86 and 2 at 3.87 Å)"}, "shortest_distances_of_other_pairs_Å": {"Pb–Cd": 3.82}, "lowest_mixture_of_other_formulas": [{"formula": "Cs2Cd3Te4", "space_group": "Ibam", "share_of_atoms": 0.5, "formation_energy_eV_per_atom": -0.872, "structure_is_from": "the Materials Project"}, {"formula": "Cs2CdTe2", "space_group": "Ibam", "share_of_atoms": 0.278, "formation_energy_eV_per_atom": -1.092, "structure_is_from": "OQMD"}, {"formula": "PbTe", "space_group": "Fm-3m", "share_of_atoms": 0.222, "formation_energy_eV_per_atom": -0.489, "structure_is_from": "the Materials Project"}], "energy_above_that_mixture_meV_per_atom": 0}, "structure": {"cell": {"a": 17.379, "b": 4.684, "c": 8.93, "beta": 108.76}, "sites": [["Cs", "4i", 0.1288, 0, 0.553], ["Pb", "2a", 0, 0, 0], ["Cd", "4i", 0.3309, 0, 0.0247], ["Te", "4i", 0.2021, 0, 0.1763], ["Te", "4i", 0.4851, 0, 0.2442]], "relaxed_in": "r²SCAN+rVV10", "before_relaxation": {"source": "a calculated one from the Alexandria database", "space_group": "C2/m", "cell": {"a": 17.713, "b": 4.755, "c": 9.076, "beta": 108.8}, "sites": [["Cs", "4i", 0.1283, 0, 0.553], ["Pb", "2a", 0, 0, 0], ["Cd", "4i", 0.3308, 0, 0.0248], ["Te", "4i", 0.2018, 0, 0.1742], ["Te", "4i", 0.4841, 0, 0.2423]]}}, "notes_on_the_results": {"notes": ["Through its 6 Te, Pb shares edges with 2 Pb and 4 Cd, and corners with 2 Cd. Through its 4 Te, Cd shares edges with 2 Pb and 2 Cd, and corners with 1 Pb and 2 Cd (Cd–Te–Cd 108°). That count leaves out Cs.", "No moments survive from a start with parallel spins.", "The band gap is indirect, from a point near k = (1, 0.2, −0.5) to the zone-boundary point k = (0, 0, 0.5). The least direct gap lies at a point near k = (0, 0.12, 0.5). Here k is in the reciprocal axes of the conventional cell."], "on_the_method": {"known_error": "On compounds with a large volume per atom in our tests, it missed measured formation enthalpies by 0.06 eV per atom and volumes by 1.7% on average. Its competing phases and elements may have used any of our builds. Put on one zero, their energies agreed within 0.13 meV per atom in nine of ten, but about one magnetic run in fifty ended in another state."}}, "run_times": {"relaxation_and_ground_state": ["The learned potential PET-MAD, first guess at the structure, which DFT may not use (9 atoms): 14 s on 4 vCPUs (AMD EPYC).", "r²SCAN+rVV10 single point, 2 runs (9 atoms, 24 k-points): 11 s and 31 s (spin-polarised) on 4 vCPUs (Intel Xeon).", "r²SCAN+rVV10 relaxation (9 atoms, 24 k-points, 6 steps): 39 s on 4 vCPUs (Intel Xeon).", "r²SCAN+rVV10 relaxation (9 atoms, 135 k-points, 2 steps): 10 s on 16 vCPUs (AMD EPYC).", "r²SCAN+rVV10 single point with band energies (9 atoms, 36 k-points, bands at 65 k-points): 11 s on 16 vCPUs (AMD EPYC).", "r²SCAN+rVV10 single point with band energies, 2 runs (9 atoms, 36 k-points): 14 s (bands at 21 k-points) and 18 s (bands at 30 k-points) on 4 vCPUs (AMD EPYC).", "r²SCAN+rVV10+SOC single point with band energies, 2 runs (9 atoms, 24 k-points): 7 s (bands at 13 k-points) and 13 s (with a search for the band edges over many further k-points) on 16 vCPUs (AMD EPYC).", "Together these used 19 vCPU-minutes."]}}